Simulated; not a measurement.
{"formula": "Ti4Co4Si7", "space_group": "I4/mmm", "property": "orbital make-up of the electronic states", "method": {"name": "r²SCAN, with Löwdin's projections of the states", "program": "our DFT code", "known_error": "In our tests on 61 crystals, our DFT code and VASP agreed within 0.05 eV on a centre and 1 point on a share nine times in ten, but another choice of orbitals often changes a share by 10 to 60% of itself, and typically moves a centre by 0.1 eV, or by 0.3 for an early metal's d and 0.7 for a metal's p."}, "notes": ["Our DFT code projects the states on free atoms' orbitals, made orthogonal by Löwdin's method, and our own script averages over energy, so counts and shares are approximate.", "A shell's centre is the mean energy of the middle 80% of its filled states, over all its element's atoms, and its marks are the means around their 10% and 90% points. Its count includes its share of the bonds, so a formally empty shell has one too.", "Energies are from the Fermi level, and states are counted down to −12 eV, or −17 for Ti 3d and Si 3p. A shell may have gaps between its marks, so its centre is a mean and needn't be a level. Weight in a distant band can pull a mark far out, and the centre too.", "Densities of states are of both spins, and are converged to about 5%, except beside narrow peaks and in dips. Those at the Fermi level are averaged over about 0.1 eV, so beside a steep edge they take in its tail.", "The rest of the states lies in shells that aren't named, such as most elements' outer s, or in no orbital, as between the atoms. Most metals' empty p shells aren't projected on, so their neighbours' counts and shares take in part of that weight."], "values": {"filled_shells": {"Ti 3d": {"electrons_per_atom": 3.0, "centre_eV": -2.13, "lower_mark_eV": -5.7, "upper_mark_eV": -0.4}, "Co 3d": {"electrons_per_atom": 8.1, "centre_eV": -2.42, "lower_mark_eV": -4.8, "upper_mark_eV": -0.8}, "Si 3p": {"electrons_per_atom": 2.9, "centre_eV": -4.36, "lower_mark_eV": -8.7, "upper_mark_eV": -1.6}}, "states_at_the_fermi_level_per_eV_per_atom": 0.42, "mean_states_per_eV_per_atom_in_ranges_from_the_fermi_level": {"−1.5 to 0 eV": 0.73, "−0.3 to 0 eV": 0.38, "0 to 0.3 eV": 0.64, "0 to 1.5 eV": 0.56}, "shares_at_the_fermi_level_percent": {"Ti 3d": 50, "Co 3d": 32, "Si 3p": 13, "the rest": 6}, "states_at_the_fermi_level_per_eV_per_atom_of_its_element": {"Ti 3d": 0.79, "Co 3d": 0.5, "Si 3p": 0.11}}, "structure": {"cell": {"a": 12.427, "c": 4.882}, "sites": [["Ti", "8h", 0.3642, 0.3642, 0], ["Ti", "8i", 0.1935, 0, 0], ["Co", "16k", 0.1494, 0.6494, 0.25], ["Si", "4e", 0, 0, 0.2496], ["Si", "8h", 0.2072, 0.2072, 0], ["Si", "8i", 0.4054, 0, 0], ["Si", "8j", 0.2043, 0.5, 0]], "relaxed_in": "r²SCAN", "starting_structure": "a calculated one from the Materials Project"}, "ground_state": {"method": "r²SCAN", "program": "our DFT code", "energy_above_hull_meV_per_atom": 0, "magnetic_order": "none"}, "notes_on_the_results": {"notes": ["Within 1.5 eV of the Fermi level the density of states, per eV and atom and averaged over about 0.1 eV, is highest (1.09) at −1.05 eV. Within 1.5 eV of the Fermi level it is lowest (0.37) at −0.10 eV."]}, "run_times": {"this_property": ["Our DFT code, r²SCAN single point with density of states (30 atoms, 8×8×8 k-mesh, 15×15×15 k-mesh for the density of states): 1.9 min on 16 vCPUs (AMD EPYC)."]}}